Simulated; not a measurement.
{"formula": "Tl4NpS4", "space_group": "C2/m", "property": "orbital make-up of the electronic states", "method": {"name": "r²SCAN+rVV10, with Löwdin's projections of the states", "program": "our DFT code", "known_error": "In our tests on 61 crystals, our DFT code and VASP agreed within 0.05 eV on a centre and 1 point on a share nine times in ten, but another choice of orbitals often changes a share by 10 to 60% of itself, and typically moves a centre by 0.1 eV, or by 0.3 for an early metal's d and 0.7 for a metal's p."}, "notes": ["Our DFT code projects the states on free atoms' orbitals, made orthogonal by Löwdin's method, and our own script averages over energy, so counts and shares are approximate.", "A shell's centre is the mean energy of the middle 80% of its filled states, over all its element's atoms, and its marks are the means around their 10% and 90% points. Its count includes its share of the bonds, so a formally empty shell has one too.", "Energies are from the valence-band top, and states are counted down to −12 eV, or −17 for Tl 6s, Tl 6p, Np 6d and S 3p. A shell may have gaps between its marks, so its centre is a mean and needn't be a level. Weight in a distant band can pull a mark far out, and the centre too.", "In reality the 5f states of Np are much changed by spin–orbit coupling and by correlation, which are left out, so their figures are only a rough guide.", "The shares of the highest filled and the lowest empty state are means over any states that are degenerate with them. Those within 0.3 eV can differ, since a flatter band nearby can outweigh that state.", "The rest of the states lies in shells that aren't named, such as most elements' outer s, or in no orbital, as between the atoms. Most metals' empty p shells aren't projected on, so their neighbours' counts and shares take in part of that weight.", "The d shell of Np is wide enough to take in part of the neighbours' states, so its weight in the filled states can be too high.", "These states are calculated without spin–orbit coupling, which would split Tl 6p.", "The remaining notes are on the crystal's structure and ground state.", "A partly filled 5f shell has several states in r²SCAN, and a calculation can end in one that is up to 0.1 eV per atom above the lowest, with another gap and another ranking of the magnetic orders.", "The ground state's moments on neptunium are the spins alone, without the orbital moments that spin–orbit coupling brings. The real moments on neptunium, and their order, may be quite different, or they may vanish.", "r²SCAN puts the filled 5f levels of neptunium too high and the empty ones too low, so the real gap may be much wider than r²SCAN's.", "r²SCAN+rVV10 can choose the wrong magnetic order, or give one to a crystal that really has none."], "caution": "The crystal's structure or ground state is in some doubt; see the notes after the results.", "values": {"filled_shells": {"Tl 6s": {"electrons_per_atom": 1.8, "centre_eV": -4.54, "lower_mark_eV": -6.5, "upper_mark_eV": -1.2}, "Tl 6p": {"electrons_per_atom": 1.0, "centre_eV": null, "lower_mark_eV": null, "upper_mark_eV": -1.3}, "Np 6d": {"electrons_per_atom": 2.3, "centre_eV": null, "lower_mark_eV": null, "upper_mark_eV": -1.6}, "Np 5f": {"electrons_per_atom": 3.9, "centre_eV": -1.03, "lower_mark_eV": -2.1, "upper_mark_eV": -0.5}, "S 3p": {"electrons_per_atom": 4.5, "centre_eV": -2.38, "lower_mark_eV": -4.8, "upper_mark_eV": -1.1}}, "shares_within_0.3_eV_of_the_valence_band_top_percent": {"S 3p": 43, "Np 5f": 31, "Tl 6s": 16, "Tl 6p": 7, "Np 6d": 1, "the rest": 2}, "shares_within_0.3_eV_of_the_conduction_band_bottom_percent": {"Np 5f": 80, "S 3p": 9, "Tl 6p": 5, "Np 6d": 3, "Tl 6s": 1, "the rest": 2}, "shares_of_the_highest_filled_state_percent": {"S 3p": 49, "Np 5f": 26, "Tl 6s": 16, "Tl 6p": 7, "the rest": 2}, "shares_of_the_lowest_empty_state_percent": {"Np 5f": 85, "Tl 6p": 6, "Np 6d": 4, "S 3p": 4, "Tl 6s": 1, "the rest": 2}, "other_spins_edge_below_the_valence_band_top_eV": 0.35, "other_spins_edge_above_the_conduction_band_bottom_eV": 0.59, "top_and_bottom_have_opposite_spins": false}, "structure": {"cell": {"a": 13.829, "b": 4.074, "c": 10.367, "beta": 121.58}, "sites": [["Tl", "4i", 0.19, 0, 0.7629], ["Tl", "4i", 0.4181, 0, 0.6013], ["Np", "2a", 0, 0, 0], ["S", "4i", 0.1694, 0, 0.2889], ["S", "4i", 0.396, 0, 0.0574]], "relaxed_in": "r²SCAN+rVV10", "starting_structure": "a calculated one from the Alexandria database"}, "ground_state": {"method": "r²SCAN+rVV10", "program": "our DFT code", "energy_above_hull_meV_per_atom": 0, "magnetic_order": "ferromagnetic", "kind_of_order_is_decided_in_this_method": false}, "notes_on_the_results": {"notes": ["Part of Tl 6p lies far down, among the s bands, which pull its lower mark down to −12.2 eV, and can pull its centre too, which comes out at −4.15 eV, so neither is given as a value.", "Part of Np 6d lies far down, among the s bands, which pull its lower mark down to −12.6 eV, and can pull its centre too, which comes out at −4.61 eV, so neither is given as a value.", "The remaining notes are on the crystal's structure and ground state.", "The magnetic order is undecided, since the lowest states are too close to rank with confidence.", "The gap depends on the order: in r²SCAN+rVV10 and on the same k-points, another state, with opposed spins and no net moment, has a gap that is 0.05 eV wider."]}, "run_times": {"this_property": ["Our DFT code, r²SCAN+rVV10 single point with density of states (9 atoms, 8×8×8 k-mesh, 15×15×15 k-mesh for the density of states, spin-polarised): 6.4 min on 16 vCPUs (Intel Xeon)."]}}